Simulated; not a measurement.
{"series": "Loss of tBu from M(tBu)4 as a radical, in the gas", "what_changes": "the central atom, M", "about": "These values are gathered from the members' own records, and the series may have further members that aren't given here. A pair of members is compared in the methods that have both. The methods disagree on it if two put it in opposite orders, each by more than any stated margin, and it's otherwise too close to tell if one is within that margin. Signs are counted likewise. A percentage is null where the mean size is within the margin. Agreement between methods doesn't show that they're right.", "quantities": [{"quantity": "the reaction's enthalpy at 298 K, in kJ/mol", "methods_and_checks": [{"for": ["Ti(tBu)4", "Zr(tBu)4", "Hf(tBu)4", "V(tBu)4"], "about": "Single points, in Gaussian bases, on PBE0-D3(BJ) structures, with shared vibrational and spin–orbit terms. CCSD(T) is in a triple-zeta basis, with MP2's correction to quadruple zeta. A member may never have been made. The check that follows covers only the members that are marked as within it. On 30 measured transition metals' bond enthalpies (nearly all to F, Cl or methyl, and none of them to Zr or Hf), ωB97M-V is off by a mean of 18 kJ/mol (4.8%), and passes the marks that were set beforehand."}, {"for": ["Si(tBu)4", "Ge(tBu)4", "Sn(tBu)4"], "about": "Single points, in Gaussian bases, on PBE0-D3(BJ) structures, with shared vibrational and spin–orbit terms. CCSD(T) is in a triple-zeta basis, with MP2's correction to quadruple zeta. A member may never have been made. The check that follows covers only the members that are marked as within it. On 36 measured main-group bond enthalpies (nearly all to H, halogens or alkyls, and none of them to Ga or In), ωB97M-V is off by a mean of 10 kJ/mol (3.1%), and passes the marks that were set beforehand."}], "members": [{"member": "Ti(tBu)4", "note": "It's within the check.", "ωB97M-V": 200.5, "PBE0-D3(BJ)": 187.5, "r²SCAN-D4": 188.0, "ωB97M(2)": 213.2}, {"member": "Zr(tBu)4", "ωB97M-V": 261.1, "PBE0-D3(BJ)": 241.3, "r²SCAN-D4": 222.3, "ωB97M(2)": 262.7}, {"member": "Hf(tBu)4", "note": "Without the double hybrid the functionals' values of the reaction energy still span 46 kJ/mol, and no CCSD(T) decides between them.", "ωB97M-V": 303.8, "PBE0-D3(BJ)": 277.2, "r²SCAN-D4": 257.8, "ωB97M(2)": 303.6}, {"member": "V(tBu)4", "note": "It's within the check.", "ωB97M-V": 140.3, "PBE0-D3(BJ)": 127.8, "r²SCAN-D4": 129.2, "ωB97M(2)": 161.6}, {"member": "Si(tBu)4", "note": "It's within the check.", "ωB97M-V": 302.2, "PBE0-D3(BJ)": 265.4, "r²SCAN-D4": 245.0, "ωB97M(2)": 299.6}, {"member": "Ge(tBu)4", "note": "It's within the check.", "ωB97M-V": 263.5, "PBE0-D3(BJ)": 240.1, "r²SCAN-D4": 219.7, "ωB97M(2)": 269.8}, {"member": "Sn(tBu)4", "note": "It's within the check.", "ωB97M-V": 245.3, "PBE0-D3(BJ)": 223.5, "r²SCAN-D4": 201.1, "ωB97M(2)": 250.1}], "agreement": {"margin": 4.0, "all methods": {"on_each_member's_sign": {"agree": 7, "disagree": 0}, "on_each_pair's_order": {"agree": 19, "disagree": 0, "too_close_to_tell": 2}}, "PBE0-D3(BJ) against ωB97M-V": {"on_each_member's_sign": {"agree": 7, "disagree": 0}, "on_each_pair's_order": {"agree": 19, "disagree": 0, "too_close_to_tell": 2}, "mean_difference": -22.0, "mean_absolute_difference_as_percent_of_the_mean_size": 9.0, "mean_absolute_difference_in_changes_between_members_as_percent_of_their_mean_size": 14.6}, "r²SCAN-D4 against ωB97M-V": {"on_each_member's_sign": {"agree": 7, "disagree": 0}, "on_each_pair's_order": {"agree": 19, "disagree": 0, "too_close_to_tell": 2}, "mean_difference": -36.2, "mean_absolute_difference_as_percent_of_the_mean_size": 14.8, "mean_absolute_difference_in_changes_between_members_as_percent_of_their_mean_size": 29.6}, "ωB97M(2) against ωB97M-V": {"on_each_member's_sign": {"agree": 7, "disagree": 0}, "on_each_pair's_order": {"agree": 19, "disagree": 0, "too_close_to_tell": 2}, "mean_difference": 6.27, "mean_absolute_difference_as_percent_of_the_mean_size": 2.9, "mean_absolute_difference_in_changes_between_members_as_percent_of_their_mean_size": 14.4}}}, {"quantity": "the length of the bond that breaks, in Å", "methods_and_checks": ["Relaxed in PBE0-D3(BJ), in the DFT code. On 33 measured gas-phase bond lengths, PBE0-D3(BJ) is off by a mean of 0.009 Å (0.5%), and passes the marks that were set beforehand."], "members": [{"member": "Ti(tBu)4", "PBE0-D3(BJ)": 2.13}, {"member": "Zr(tBu)4", "PBE0-D3(BJ)": 2.256}, {"member": "Hf(tBu)4", "PBE0-D3(BJ)": 2.238}, {"member": "V(tBu)4", "PBE0-D3(BJ)": 2.085}, {"member": "Si(tBu)4", "PBE0-D3(BJ)": 1.96}, {"member": "Ge(tBu)4", "PBE0-D3(BJ)": 2.036}, {"member": "Sn(tBu)4", "PBE0-D3(BJ)": 2.216}]}]}